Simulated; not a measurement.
{"formula": "CmPoBr", "space_group": "P4/nmm", "property": "orbital make-up of the electronic states", "method": {"name": "r²SCAN+rVV10, with Löwdin's projections of the states", "program": "our DFT code", "known_error": "In our tests on 61 crystals, our DFT code and VASP agreed within 0.05 eV on a centre and 1 point on a share nine times in ten, but another choice of orbitals often changes a share by 10 to 60% of itself, and typically moves a centre by 0.1 eV, or by 0.3 for an early metal's d and 0.7 for a metal's p."}, "notes": ["Our DFT code projects the states on free atoms' orbitals, made orthogonal by Löwdin's method, and our own script averages over energy, so counts and shares are approximate.", "A shell's centre is the mean energy of the middle 80% of its filled states, over all its element's atoms, and its marks are the means around their 10% and 90% points. Its count includes its share of the bonds, so a formally empty shell has one too.", "Energies are from the valence-band top, and states are counted down to −12 eV, or −17 for Cm 6d, Po 6p and Br 4p. A shell may have gaps between its marks, so its centre is a mean and needn't be a level. Weight in a distant band can pull a mark far out, and the centre too.", "In reality the 5f states of Cm are much changed by spin–orbit coupling and by correlation, which are left out, so their figures are only a rough guide.", "The shares of the highest filled and the lowest empty state are means over any states that are degenerate with them. Those within 0.3 eV can differ, since a flatter band nearby can outweigh that state.", "The rest of the states lies in shells that aren't named, such as most elements' outer s, or in no orbital, as between the atoms. Most metals' empty p shells aren't projected on, so their neighbours' counts and shares take in part of that weight.", "The d shell of Cm is wide enough to take in part of the neighbours' states, so its weight in the filled states can be too high.", "These states are calculated without spin–orbit coupling, which would split Br 4p and Po 6p, and could mix or swap the make-up of the band edges.", "The remaining notes are on the crystal's structure and ground state.", "Nearly all the compounds of Cm and Po from which the hull is built are copies of like elements' compounds, so a missing competing phase is likelier than usual.", "Without spin–orbit coupling, the gap in r²SCAN+rVV10 of a compound of Pb, Bi or Po can be far wider than the real one, as it is in PbTe and Bi₂Te₃.", "With spin–orbit coupling a gap in r²SCAN+rVV10 is usually too narrow, so it needn't be nearer the real one than the gap without.", "r²SCAN+rVV10 can choose the wrong magnetic order, or give one to a crystal that really has none."], "caution": "The crystal's structure or ground state is in some doubt; see the notes after the results.", "structure": {"origin_choice": 2, "cell": {"a": 4.609, "c": 8.392}, "sites": [["Cm", "2c", 0.25, 0.25, 0.2449], ["Po", "2c", 0.25, 0.25, 0.6345], ["Br", "2a", 0.75, 0.25, 0]], "relaxed_in": "r²SCAN+rVV10", "starting_structure": "a guess, made by putting other elements into another crystal's structure, with its cell estimated from like compounds, by learned potentials and a fit to DFT's volumes"}, "values": {"filled_shells": {"Cm 6d": {"electrons_per_atom": 1.9, "centre_eV": null, "lower_mark_eV": null, "upper_mark_eV": -1.1}, "Cm 5f": {"electrons_per_atom": 7.1, "centre_eV": -4.07, "lower_mark_eV": -4.3, "upper_mark_eV": -3.7}, "Po 6p": {"electrons_per_atom": 4.4, "centre_eV": -2.04, "lower_mark_eV": -3.9, "upper_mark_eV": -0.8}, "Br 4p": {"electrons_per_atom": 5.3, "centre_eV": -4.47, "lower_mark_eV": -6.0, "upper_mark_eV": -2.3}}, "shares_within_0.3_eV_of_the_valence_band_top_percent": {"Po 6p": 82, "Cm 6d": 10, "Br 4p": 3, "Cm 5f": 2, "the rest": 3}, "shares_within_0.3_eV_of_the_conduction_band_bottom_percent": {"Cm 6d": 89, "Po 6p": 3, "the rest": 8}, "shares_of_the_highest_filled_state_percent": {"Po 6p": 92, "Br 4p": 2, "Cm 5f": 2, "Cm 6d": 1, "the rest": 3}, "shares_of_the_lowest_empty_state_percent": {"Cm 6d": 92, "the rest": 8}, "other_spins_edge_below_the_valence_band_top_eV": 0.34, "other_spins_edge_above_the_conduction_band_bottom_eV": 0.42, "top_and_bottom_have_opposite_spins": false}, "ground_state": {"method": "r²SCAN+rVV10", "program": "our DFT code", "energy_above_hull_meV_per_atom": 45, "magnetic_order": "ferromagnetic", "kind_of_order_is_decided_in_this_method": false}, "notes_on_the_results": {"notes": ["Part of Cm 6d lies far down, among the s bands, which pull its lower mark down to −13.0 eV, and can pull its centre too, which comes out at −3.87 eV, so neither is given as a value.", "The remaining notes are on the crystal's structure and ground state.", "The magnetic order is undecided, since the lowest states are too close to rank with confidence.", "The gap depends on the order: in r²SCAN+rVV10 and on the same k-points, another state, with opposed spins and no net moment, has a gap that is 0.43 eV wider."]}, "run_times": {"this_property": ["Our DFT code, r²SCAN+rVV10 single point with density of states (6 atoms, 196 k-points, 1,008-point k-mesh for the density of states, spin-polarised): 30 s on 16 vCPUs (Intel Xeon)."]}}